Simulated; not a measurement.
{"formula": "C6H8ClCuN2", "space_group": "C2/c", "property": "orbital make-up of the electronic states", "method": {"name": "r²SCAN+rVV10, with Löwdin's projections of the states", "program": "our DFT code", "known_error": "In our tests on 61 crystals, our DFT code and VASP agreed within 0.05 eV on a centre and 1 point on a share nine times in ten, but another choice of orbitals often changes a share by 10 to 60% of itself, and typically moves a centre by 0.1 eV, or by 0.3 for an early metal's d and 0.7 for a metal's p."}, "notes": ["Our DFT code projects the states on free atoms' orbitals, made orthogonal by Löwdin's method, and our own script averages over energy, so counts and shares are approximate.", "A shell's centre is the mean energy of the middle 80% of its filled states, over all its element's atoms, and its marks are the means around their 10% and 90% points. Its count includes its share of the bonds, so a formally empty shell has one too.", "What a shell has below the lowest energy that is counted, as in the 2s bands of N, O and F, is left out, so its count can be short.", "Energies are from the valence-band top, and states are counted down to −12 eV. A shell may have gaps between its marks, so its centre is a mean and needn't be a level. Weight in a distant band can pull a mark far out, and the centre too.", "The shares of the highest filled and the lowest empty state are means over any states that are degenerate with them. Those within 0.3 eV can differ, since a flatter band nearby can outweigh that state.", "The rest of the states lies in shells that aren't named, such as most elements' outer s, or in no orbital, as between the atoms. Most metals' empty p shells aren't projected on, so their neighbours' counts and shares take in part of that weight.", "The remaining notes are on the crystal's structure and ground state.", "r²SCAN binds monovalent Cu in halides too weakly against divalent Cu and the metal, by 0.3 to 0.5 eV for each Cu atom in our tests against measurement. So it makes the real CuCl, CuBr and CuI unstable, and halides with less Cu too stable.", "r²SCAN+rVV10 puts Cu's and Ag's filled d levels too high, so such a compound's gap is typically 0.6 to 1.1 eV too narrow, and can close."], "structure": {"cell": {"a": 18.705, "b": 6.97, "c": 12.394, "beta": 118.03}, "sites": [["N", "8f", 0.1305, 0.0889, 0.0436], ["N", "8f", 0.1385, 0.061, 0.7577], ["H", "8f", 0.0083, 0.2374, 0.0888], ["H", "8f", -0.007, 0.3233, 0.6074], ["H", "8f", 0.0378, 0.0787, 0.3493], ["H", "8f", 0.0816, 0.3972, 0.7406], ["H", "8f", 0.0706, 0.4462, 0.5929], ["H", "8f", 0.0851, 0.2983, 0.4173], ["H", "8f", 0.196, 0.3192, 0.1497], ["H", "8f", 0.2014, 0.189, 0.3413], ["Cu", "8f", 0.1623, 0.1529, 0.9181], ["C", "8f", 0.049, 0.1787, 0.4232], ["C", "8f", 0.0589, 0.3412, 0.6482], ["C", "8f", 0.0937, 0.0777, 0.5423], ["C", "8f", 0.0985, 0.1547, 0.6504], ["C", "8f", 0.168, 0.1835, 0.1507], ["C", "8f", 0.1714, 0.1111, 0.2559], ["Cl", "8f", 0.1996, 0.4784, 0.9585]], "relaxed_in": "r²SCAN+rVV10", "starting_structure": "a measured one from the Crystallography Open Database"}, "values": {"filled_shells": {"N 2p": {"electrons_per_atom": 3.2, "centre_eV": -5.79, "lower_mark_eV": -9.3, "upper_mark_eV": -2.8}, "H 1s": {"electrons_per_atom": 0.6, "centre_eV": -6.22, "lower_mark_eV": -8.3, "upper_mark_eV": -4.4}, "Cu 3d": {"electrons_per_atom": 9.7, "centre_eV": -0.95, "lower_mark_eV": -3.2, "upper_mark_eV": -0.2}, "C 2p": {"electrons_per_atom": 2.6, "centre_eV": -6.1, "lower_mark_eV": -9.1, "upper_mark_eV": -2.8}, "Cl 3p": {"electrons_per_atom": 5.7, "centre_eV": -2.91, "lower_mark_eV": -4.2, "upper_mark_eV": -0.7}}, "shares_within_0.3_eV_of_the_valence_band_top_percent": {"Cu 3d": 70, "Cl 3p": 18, "N 2p": 5, "C 2p": 3, "H 1s": 1, "the rest": 5}, "shares_within_0.3_eV_of_the_conduction_band_bottom_percent": {"N 2p": 48, "C 2p": 36, "Cu 3d": 8, "H 1s": 2, "Cl 3p": 1, "the rest": 4}, "shares_of_the_highest_filled_state_percent": {"Cu 3d": 69, "Cl 3p": 18, "N 2p": 6, "C 2p": 2, "the rest": 4}, "shares_of_the_lowest_empty_state_percent": {"N 2p": 48, "C 2p": 38, "Cu 3d": 7, "H 1s": 2, "Cl 3p": 1, "the rest": 4}}, "ground_state": {"method": "r²SCAN+rVV10", "program": "our DFT code", "energy_above_hull_meV_per_atom": 190, "magnetic_order": "none"}, "notes_on_the_results": {"notes": ["The remaining notes are on the crystal's structure and ground state.", "Its volume ends 5% smaller than in the measured structure from which it began. The calculation leaves out thermal and zero-point expansion."]}, "run_times": {"this_property": ["Our DFT code, r²SCAN+rVV10 single point with density of states (72 atoms, 4×4×4 k-mesh, 9×9×9 k-mesh for the density of states): 7.5 min on 16 vCPUs (AMD EPYC)."]}}